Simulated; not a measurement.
{"formula": "La6NiAu2", "space_group": "P2_1/c", "property": "relaxed structure and formation energy", "method": {"name": "r²SCAN", "program": "our DFT code", "known_error": "On alloys and other crystals with few anions or none in our tests, it missed measured formation enthalpies by 0.05 eV per atom and volumes by 1.5% on average. Its competing phases and elements may have used any of our builds. Put on one zero, their energies agreed within 0.13 meV per atom in nine of ten, but about one magnetic run in fifty ended in another state."}, "notes": ["A learned potential took the relaxation's first steps, and DFT finished it. No distortion of lower symmetry was looked for, except any that an order of spins or orbitals brings, so the crystal may be unstable against one.", "The values with spin–orbit coupling rest on a further run, with no atom moved and the spins started along c. All the others leave it out. In our tests on six compounds, our DFT code and VASP differed by 0.01 eV per atom on average in the coupling's effect on the formation energy.", "The hull is built from a list of measured and predicted phases of these elements, in the same method. Most of those were relaxed by a learned potential and then loosely by DFT, which in a few left the potential's cell as it was.", "In our tests the cohesive energies of 22 transition metals missed by 0.4 eV per atom on average, and a compound carries its elements' errors in proportion.", "The states at the Fermi level are averaged over about 0.1 eV.", "A label such as La1 counts that element's sites, in the structure's order.", "The formation energy is relative to double hcp La, ferromagnetic fcc Ni and fcc Au.", "Our list of phases has no other structure of this formula, so none was compared."], "caution": "Some of these results are doubtful; see the notes after them.", "values": {"formation_energy_eV_per_atom": -0.449, "energy_above_hull_meV_per_atom": 43, "cohesive_energy_eV_per_atom": 4.35, "band_gap_eV": 0.0, "states_at_fermi_level_per_eV_per_atom": 1.07, "unenhanced_sommerfeld_coefficient_mJ_per_K2_per_mol_of_atoms": 2.53, "density_g_per_cm3": 7.51, "volume_Å3_per_atom": 31.59, "magnetic_order": "ferromagnetic", "kind_of_order_is_decided_in_this_method": false, "net_moment_μB_per_formula_unit": 0.31, "formation_energy_with_spin_orbit_eV_per_atom": -0.465, "band_gap_with_spin_orbit_eV": 0.0, "states_at_fermi_level_with_spin_orbit_per_eV_per_atom": 1.07, "dimensions_of_bonding": 3, "is_polar": false, "nearest_neighbours_Å": {"La–Ni": 2.7, "La–Au": 3.07}, "neighbours": {"La1": "1 Ni at 2.88 Å, 2 Au at 3.10 and 3.11 Å and 11 La at 3.80 to 4.26 Å [1 more Au at 4.26 Å]", "La2": "1 Ni at 2.82 Å, 2 Au at 3.13 and 3.14 Å and 11 La at 3.80 to 4.26 Å [1 more Au at 4.14 Å]", "La3": "1 Ni at 2.70 Å, 3 Au (1 at 3.07, 1 at 3.17 and 1 at 3.51 Å) and 10 La at 3.80 to 4.08 Å", "Ni": "6 La (2 at 2.70, 2 at 2.82 and 2 at 2.88 Å) [octahedron, angles 86 to 94°]", "Au": "7 La at 3.07 to 3.51 Å"}, "lowest_mixture_of_other_formulas": [{"formula": "La2Au", "space_group": "Pnma", "share_of_atoms": 0.619, "formation_energy_eV_per_atom": -0.632, "structure_is_from": "the Materials Project"}, {"formula": "La7Ni3", "space_group": "P6_3mc", "share_of_atoms": 0.318, "formation_energy_eV_per_atom": -0.2, "structure_is_from": "the Materials Project"}, {"formula": "La2NiAu", "space_group": "Pnma", "share_of_atoms": 0.064, "formation_energy_eV_per_atom": -0.585, "structure_is_by_analogy": true}], "energy_above_that_mixture_meV_per_atom": 43}, "structure": {"cell": {"a": 7.079, "b": 7.489, "c": 12.393, "beta": 120.06}, "sites": [["La", "4e", 0.119, 0.0242, 0.2581], ["La", "4e", 0.2439, 0.6806, 0.0678], ["La", "4e", 0.3655, 0.1873, 0.0608], ["Ni", "2a", 0, 0, 0], ["Au", "4e", 0.322, 0.1047, 0.7705]], "relaxed_in": "r²SCAN", "before_relaxation": {"source": "a calculated one from the Alexandria database", "space_group": "P2_1/c", "cell": {"a": 6.965, "b": 7.61, "c": 12.357, "beta": 120.14}, "sites": [["La", "4e", 0.1166, 0.0305, 0.2565], ["La", "4e", 0.2332, 0.6783, 0.0613], ["La", "4e", 0.3749, 0.1941, 0.0603], ["Ni", "2a", 0, 0, 0], ["Au", "4e", 0.3279, 0.1052, 0.7695]]}}, "notes_on_the_results": {"notes": ["The magnetic order is undecided, since the lowest states are too close to rank with confidence. DFT often gives a metal weak moments that the real one lacks, so this one's may not be real."]}, "run_times": {"relaxation_and_ground_state": ["The learned potential PET-OMat, first guess at the structure, which DFT may not use (18 atoms): 15 s on 4 vCPUs (AMD EPYC).", "Our DFT code, r²SCAN single point (18 atoms, 24 k-points, spin-polarised): 3.2 min on 4 vCPUs (Intel Xeon).", "Our DFT code, r²SCAN single point, 13 runs (18 atoms): from 19 s (60 k-points, light settings) to 2.7 min (60 k-points, spin-polarised, light settings) on 16 vCPUs, summing to 18 min.", "Our DFT code, r²SCAN relaxation (18 atoms, 72 k-points, spin-polarised, 7 steps): 2.7 min on 16 vCPUs (AMD EPYC).", "Our DFT code, r²SCAN single point with band energies (18 atoms, 168 k-points, bands at 136 k-points, spin-polarised): 6.3 min on 16 vCPUs (Intel Xeon).", "Our DFT code, r²SCAN single point with density of states (18 atoms, 36 k-points, 288-point k-mesh for the density of states, spin-polarised): 53 s on 16 vCPUs (AMD EPYC).", "Our DFT code, r²SCAN+SOC single point with density of states (18 atoms, 36 k-points, 288-point k-mesh for the density of states): 13 min on 16 vCPUs (Intel Xeon).", "Together these used 11 vCPU-hours."]}}